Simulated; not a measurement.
{"formula": "SnP4O11", "space_group": "P-1", "property": "Mössbauer parameters", "of": {"nucleus": "119Sn"}, "method": {"name": "r²SCAN", "program": "dft", "known_error": "In our tests its isomer shifts missed 27 measured ones by 0.12 mm/s on average, and its splittings were typically a quarter off, and too large for tin(II)."}, "notes": ["The parameters are for atoms at rest. Velocities are for the γ ray of 23.87 keV. The splitting has the sign of eQVzz, for the excited level's tabulated quadrupole moment Q of −132 mb (Stone, IAEA, INDC(NDS)-0833, 2021). A site's number counts its element's sites in the structure's order.", "The isomer shift is against CaSnO₃ or SnO₂, from the density at the nucleus by a straight line that is fitted to the measured shifts of 27 sites. How well it ranks similar crystals hasn't been tested.", "Spin–orbit coupling is left out, which can move the gradients at and beside Sn. In our tests it moved some heavy elements' by next to nothing, and Bi's in Bi₂Se₃ by over half.", "The remaining notes are on the crystal's structure and ground state.", "The gap in r²SCAN is typically 20 to 30% too narrow, by our tests."], "caution": "The crystal's structure or ground state is in some doubt; see the notes after the results.", "values": {"sites": {"Sn1": {"isomer_shift_mm_per_s": 3.88, "quadrupole_splitting_mm_per_s": 0.93, "Vzz_1e21_V_per_m2": -11.0, "asymmetry": 0.38, "Vzz_axis": "at 26° to its shortest bond (to O)"}, "Sn2": {"isomer_shift_mm_per_s": 3.94, "quadrupole_splitting_mm_per_s": 0.95, "Vzz_1e21_V_per_m2": -11.4, "asymmetry": 0.2, "Vzz_axis": "at 39° to its shortest bond (to O)"}}, "mean_isomer_shift_mm_per_s": 3.91}, "structure": {"cell": {"a": 9.881, "b": 9.846, "c": 10.289, "alpha": 72.36, "beta": 72.14, "gamma": 87.72}, "sites": [["Sn", "2i", 0.2293, 0.2916, 0.5113], ["Sn", "2i", 0.2716, 0.7274, 1.0341], ["P", "2i", 0.0249, 0.4182, 0.2771], ["P", "2i", 0.0529, 0.2557, 0.0747], ["P", "2i", 0.0741, 0.9566, 0.2468], ["P", "2i", 0.2744, 0.674, 0.5462], ["P", "2i", 0.2846, 0.9725, 0.3986], ["P", "2i", 0.3547, 0.2719, 0.9267], ["P", "2i", 0.4403, 0.5637, 0.7485], ["P", "2i", 0.424, 0.0576, 0.7679], ["O", "2i", 0.0781, 0.7562, 0.9604], ["O", "2i", 0.0735, 0.1044, 0.6835], ["O", "2i", 0.0776, 0.3045, 0.3798], ["O", "2i", 0.0708, 0.1296, 0.2009], ["O", "2i", 0.1448, 0.6154, 0.6852], ["O", "2i", 0.0715, 0.3892, 0.1206], ["O", "2i", 0.0552, 0.5712, 0.2475], ["O", "2i", 0.1428, 0.9408, 0.3743], ["O", "2i", 0.2953, 0.1072, 0.4282], ["O", "2i", 0.1741, 0.9187, 0.125], ["O", "2i", 0.2691, 0.6495, 0.4155], ["O", "2i", 0.1874, 0.2677, 0.9395], ["O", "2i", 0.288, 0.8412, 0.5322], ["O", "2i", 0.3272, 0.6045, 0.8603], ["O", "2i", 0.3523, -0.0872, 0.8361], ["O", "2i", 0.4033, 0.6118, 0.5977], ["O", "2i", 0.3987, 0.1579, 0.6402], ["O", "2i", 0.4042, 0.9585, 0.2646], ["O", "2i", 0.407, 0.3972, 0.2888], ["O", "2i", 0.4053, 0.1303, 0.8932], ["O", "2i", 0.4199, 0.391, 0.7805], ["O", "2i", 0.3826, 0.2839, 0.0535]], "relaxed_in": "r²SCAN", "starting_structure": "a calculated one from the Materials Project"}, "ground_state": {"method": "r²SCAN", "program": "dft", "energy_above_hull_meV_per_atom": 26, "magnetic_order": "none"}, "notes_on_the_results": {"notes": ["By Löwdin's projections, Sn1's valence shell holds 1.82 s and 1.10 p electrons, of which the p orbital along the axis of Vzz holds 0.46 electrons, and the two across it 0.32 each on average; Sn2's valence shell holds 1.83 s and 1.07 p electrons, of which the p orbital along the axis of Vzz holds 0.45 electrons, and the two across it 0.31 each on average. These counts move charge from anions to cations, so they compare only between sites with like neighbours, and to about 0.03 electron. In our tests an imbalance of under 0.2 electron followed the gradient poorly. In a few test crystals an s electron was worth about +3.6 mm/s of shift, and a p electron −0.4.", "The remaining notes are on the crystal's structure and ground state.", "The crystal's relaxation moved far from the starting structure."]}, "run_times": {"this_property": ["r²SCAN single point with electric field gradients (64 atoms, 48 k-points): 59 s on 16 vCPUs (Intel Xeon).", "r²SCAN single point (64 atoms, 48 k-points): 1.8 min on 16 vCPUs (Intel Xeon).", "Together these used 44 vCPU-minutes."]}}